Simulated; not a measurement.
{"formula": "YNb6Sn6", "space_group": "Immm", "property": "electric field gradients and quadrupole couplings", "method": {"name": "r²SCAN", "program": "dft", "known_error": "In our tests on 74 crystals, 83 quadrupole couplings of various elements lay typically 10% from the measured ones, and within 25% four times in five, though small ones can be far off."}, "notes": ["The gradients are for atoms at rest. Vzz is the tensor's principal value of largest size. A coupling is the size of eQVzz/h, for the isotope's tabulated quadrupole moment Q (Stone, IAEA, INDC(NDS)-0833, 2021). A site's number counts its element's sites in the structure's order.", "Spin–orbit coupling is left out, which can move the gradients at and beside Sn. In our tests it moved some heavy elements' by next to nothing, and Bi's in Bi₂Se₃ by over half."], "caution": "Some of these results are doubtful; see the notes after them.", "values": {"sites": {"Y": {"Vzz_1e21_V_per_m2": -3.34, "asymmetry": 0.32}, "Nb1": {"Vzz_1e21_V_per_m2": -10.9, "asymmetry": 0.86, "Vzz_axis": "along c", "isotope": "93Nb", "quadrupole_coupling_size_MHz": 84.7, "highest_NQR_line_MHz": 13.2}, "Nb2": {"Vzz_1e21_V_per_m2": -11.0, "asymmetry": 0.88, "Vzz_axis": "at 30° to its shortest bond (to Nb)", "isotope": "93Nb", "quadrupole_coupling_size_MHz": 84.9, "highest_NQR_line_MHz": 13.2}, "Sn1": {"Vzz_1e21_V_per_m2": 17.7, "asymmetry": 0.02}, "Sn2": {"Vzz_1e21_V_per_m2": -24.2, "asymmetry": 0.43}, "Sn3": {"Vzz_1e21_V_per_m2": -22.0, "asymmetry": 0.41}}}, "structure": {"cell": {"a": 5.788, "b": 9.592, "c": 10.014}, "sites": [["Y", "2a", 0, 0, 0], ["Nb", "4h", 0, 0.2473, 0.5], ["Nb", "8k", 0.25, 0.25, 0.25], ["Sn", "4g", 0, 0.3272, 0], ["Sn", "4i", 0, 0, 0.3325], ["Sn", "4j", 0.5, 0, 0.1639]], "relaxed_in": "r²SCAN", "starting_structure": "a calculated one from the Alexandria database"}, "ground_state": {"method": "r²SCAN", "program": "dft", "energy_above_hull_meV_per_atom": 10, "magnetic_order": "none"}, "notes_on_the_results": {"notes": ["By Löwdin's projections, Nb1's d orbitals hold 4.39 electrons, and dxy + dx²−y² − (dxz + dyz)/2 − dz² is −0.18, with z along the axis of Vzz; Nb2's d orbitals hold 4.39 electrons, and dxy + dx²−y² − (dxz + dyz)/2 − dz² is −0.18, with z along the axis of Vzz. These counts move charge from anions to cations, so they compare only between sites with like neighbours, and to about 0.03 electron. A positive imbalance makes Vzz more positive, but uneven p orbitals, which aren't counted, often outweigh it.", "At Y, Sn1, Sn2 and Sn3, a coarser mesh of k-points may change the gradient by up to a quarter, or by 0.04 × 10²¹ V/m² where it is small.", "Where the asymmetry is near 1, Vzz's sign and axis say little.", "The remaining notes are on the crystal's structure and ground state.", "The crystal lies 10 meV per atom above another structure of this formula, a measured one (COD 4328405) in space group P6/mmm."]}, "run_times": {"this_property": ["r²SCAN single point with electric field gradients, 2 runs (13 atoms): 12 s (320 k-points) and 19 s (768 k-points) on 16 vCPUs.", "r²SCAN single point (13 atoms, 320 k-points): 13 s on 16 vCPUs (AMD EPYC).", "Together these used 12 vCPU-minutes."]}}